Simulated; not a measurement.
{"formula": "MoSi2", "space_group": "I4/mmm", "property": "dilute substitutional solute", "of": {"solute": "P"}, "method": {"name": "r²SCAN supercell, relaxed in a fixed cell and corrected for its strain", "program": "dft", "known_error": "In pure non-magnetic metals, plain r²SCAN missed 22 measured heats of solution by 0.13 eV on average and up to 0.5, 32 changes of volume by 0.6 Å³ and up to 3.8, with transition metals' the worst, and 18 bindings with a vacancy by 0.07 eV and up to 0.2, and all three heats at saturation were 0.3 to 0.7 eV too high; no compound was checked."}, "notes": ["One atom of P took the place of one of Si or Mo in a supercell of 60 atoms that repeats every 10.1 Å, and the atoms were relaxed in the fixed cell. Each of two unlike sites was calculated.", "No site between the atoms was calculated. Each relaxation kept its starting symmetry, so a lower form with less would have been missed. Zero-point motion and the entropy of vibrations are left out."], "caution": "Some of these results are doubtful; see the notes after them.", "structure": {"cell": {"a": 3.202, "c": 7.819}, "sites": [["Mo", "2a", 0, 0, 0], ["Si", "4e", 0, 0, 0.3353]], "relaxed_in": "r²SCAN", "starting_structure": "a measured one from the Crystallography Open Database"}, "values": {"replaces": "Si", "heat_of_solution_from_its_element_eV": -0.22, "chemical_potential_of_the_replaced_atom_for_that_heat_from_its_element_eV": -0.55, "heat_of_solution_at_saturation_eV": 0.46, "change_of_volume_Å3_per_solute_atom": -0.6, "strongest_binding_with_a_neighbouring_vacancy_that_is_not_rare_at_that_chemical_potential_eV": null}, "ground_state": {"method": "r²SCAN", "program": "dft", "energy_above_hull_meV_per_atom": 0, "magnetic_order": "none"}, "notes_on_the_results": {"notes": ["With a vacancy of Si at 2.58 Å, a check fails. The electrons or holes that it frees crowd the bands of so small a supercell, which can make its energy far too high. So any figure below for the binding energy is only as calculated, and doesn't count as a value.", "Its heat of solution on Si is −0.22 eV, counted from black P (space group Cmce; measured enthalpies usually start from red P or else from white P, which lies higher), so dissolving it gives off heat. That is for the growth of the host that favours the solute most, with a chemical potential, counted from the element at 0 K, of −0.55 eV for Si, in equilibrium with solid Mo₅Si₃ from the Materials Project. It would be 5.42 eV on Mo, in the growth that favours each. So those differences aren't site preferences. In a growth in which the host is poorest in Si, the P prefers the site of Si to that of Mo by 6.75 eV. In a growth in which the host is poorest in Mo, the P prefers the site of Si to that of Mo by 5.09 eV. At saturation the heat on Si is 0.46 eV, with chemical potentials, counted from the elements at 0 K, of −0.25 eV for P and −0.12 eV for Si, in equilibrium with solid MoP₂ from the Materials Project. The higher that is, the less dissolves.", "Relaxing moves the nearest atoms: 5 Si by 0.03 Å outwards on average; 5 Mo by 0.03 Å inwards on average. By the cell's stress and the host's bulk modulus, each atom of P would shrink the crystal by 0.6 Å³, or 5% of a mean atom's volume. No moment was put on the solute.", "Its binding energy with a vacancy of Si at 2.58 Å is 0.83 eV, so they attract. There the P, which is on Si, moves 0.19 Å towards the empty site. With other neighbours it is 0.65 eV for Si at 2.63 Å, 0.43 eV for Mo at 2.62 Å and 0.04 eV for Mo at 2.60 Å. Each is counted from the solute and the vacancy in cells of their own, with every cell corrected for its strain. A lone vacancy takes 2.39 eV on Si and 3.61 eV on Mo, in the growth for which the heat of solution is given. A kind that takes over 0.3 eV more than the cheapest is rare, and its binding doesn't count.", "With the P on Mo, a check fails. The electrons or holes that it frees crowd the bands of so small a supercell, which can make its energy far too high. That bears on no value, but does on any figure above for that site or pair."]}, "run_times": {"this_property": ["Choice of a supercell: 4 s on 16 vCPUs (Intel Xeon).", "r²SCAN single point, 5 runs: from 35 s (3 atoms, 4,000 k-points) to 1.9 min (60 atoms, 3×3×3 k-mesh, spin-polarised) on 4 vCPUs, summing to 5.8 min.", "r²SCAN single point, 2 runs (60 atoms): 4 s (3×3×3 k-mesh, spin-polarised) and 5 s (200 k-points) on one H100 GPU.", "r²SCAN single point, 12 runs (59 atoms): from 20 s (3×3×3 k-mesh, spin-polarised) to 3.7 min (200 k-points) on 16 vCPUs (AMD EPYC), summing to 17 min.", "r²SCAN relaxation in a fixed cell, 3 runs (60 atoms, 3×3×3 k-mesh): from 60 s (6 steps) to 2.9 min (5 steps) on 4 vCPUs (Intel Xeon), summing to 5.2 min.", "r²SCAN relaxation in a fixed cell, 13 runs (3×3×3 k-mesh): from 19 s (60 atoms, 4 steps) to 81 s (59 atoms, 7 steps) on 16 vCPUs (AMD EPYC), summing to 7.7 min.", "Together these used 7.4 vCPU-hours and 8 s of an H100.", "Its runs, timed or not, include those on the perfect crystal, but not any shared ones behind its elements' energies and its competing phases."]}}